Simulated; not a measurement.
{"formula": "CdCr2S4", "space_group": "Fd-3m", "property": "relaxed structure and ground state", "method": {"name": "vdW-DF2", "program": "VASP 6.6.1", "in_general": "The crystal is relaxed with density functional theory in VASP, a plane-wave PAW code, using vdW-DF2, a nonlocal van der Waals functional, with spin. DFT starts from a learned potential's guess (PET-MAD or PET-OMat) where that lies near the starting structure, and from the starting structure too where the guess goes far. A few collinear magnetic orders are tried wherever a moment survives, and the relaxation keeps the starting symmetry unless such an order lowers it. All this is at 0 K, for perfectly ordered crystals, without zero-point energy, spin–orbit coupling or a Hubbard U. VASP gives the energies, forces and stresses, and our own optimiser moves the atoms and the cell, with the stress corrected for the finite cutoff.", "caveats": ["This functional's exchange is a GGA's, which makes a magnetic insulator's gap far too narrow, or closes it. In our test rev-vdW-DF2 gave NiCl₂ 1.0 eV, where HSE06 gave 4.2."]}, "notes": ["This functional's exchange is a GGA's, which makes a magnetic insulator's gap far too narrow, or closes it. In our test rev-vdW-DF2 gave NiCl₂ 1.0 eV, where HSE06 gave 4.2."], "structure": {"origin_choice": 2, "cell": {"a": 10.569}, "sites": [["Cd", "8a", 0.125, 0.125, 0.125], ["Cr", "16d", 0.5, 0.5, 0.5], ["S", "32e", 0.2657, 0.2657, 0.2657]], "relaxed_in": "vdW-DF2", "starting_structure": "a measured one from the Crystallography Open Database", "before_relaxation": {"space_group": "Fd-3m", "origin_choice": 2, "cell": {"a": 10.217}, "sites": [["Cd", "8a", 0.125, 0.125, 0.125], ["Cr", "16d", 0.5, 0.5, 0.5], ["S", "32e", 0.2643, 0.2643, 0.2643]]}}, "values": {"volume_Å3_per_atom": 21.08, "density_g_per_cm3": 3.88, "formation_energy_eV_per_atom": -0.834, "band_gap_eV": 0.73, "least_direct_gap_eV": 1.0, "magnetic_order": "ferromagnetic", "net_spin_moment_μB_per_formula_unit": 6.0, "largest_atomic_spin_moment_μB": 2.78}, "measured": ["Measured at an unlisted temperature: a = 10.217 Å (Physik (Berlin) 180, 244, 1992; COD 1541138). The relaxed volume is 10.7% larger. In the measured cell, the relaxed fractional coordinates put every atom within 0.03 Å of its measured place."], "notes_on_the_results": {"notes": ["Relaxed CdCr₂S₄: space group Fd-3m, 14 atoms in the primitive cell, 21.08 Å³ per atom, 3.88 g/cm³", "Neighbours: Cd has 4 S at 2.57 Å [CdS₄ tetrahedron]. Cr has 6 S at 2.49 Å [CrS₆ octahedron, angles 82 to 98°]. S has 3 Cr at 2.49 Å and 1 Cd at 2.57 Å. The shortest Cr–Cr distance is 3.74 Å.", "Formation energy: −0.834 eV per atom, from hcp Cd (space group P6_3/mmc), antiferromagnetic bcc Cr (space group Im-3m) and orthorhombic S₈ (space group Fddd).", "Magnetism: ferromagnetic, with a net moment of 6.00 μB per formula unit (μ₀M = 0.474 T). The moments within atomic spheres, whose radii are about 0.4 of each atom's shortest bond and so grow with it, are Cr 2.78, S −0.06 μB.", "This is the lowest state found from six collinear starts. On the structure relaxed from parallel spins, rougher runs with fewer k-points give the states these energies in meV per Cr, by the share of Cr–Cr pairs that are opposed: parallel, 0; 1/4 at 3.74 Å and half at 6.47 Å, +6.3; 1/3 at 3.74 Å and 2/3 at 6.47 Å, +7.8; 2/3 at 3.74 Å and 1/3 at 6.47 Å, +24. With each relaxed and with the full k-points, the best other state lies 5.9 meV per Cr higher. The gap depends on that small lead: on the k-points of the final runs in vdW-DF2, the opposed order at +5.9 meV per Cr has a gap about 0.5 eV wider than this one's. The list leaves out further states, from +32 up.", "Band gap (vdW-DF2): 0.73 eV, from the top of the valence bands at a point near k = (0.56, 0.56, 0) in the majority spin to the bottom of the conduction bands at Γ in the other. The least direct gap within one spin is 1.00 eV, at Γ. Here k is in the reciprocal axes of the conventional cell."]}, "run_times": {"this_calculation": ["VASP, vdW-DF2 single point, 6 runs (14 atoms): from 41 s (3×3×3 k-mesh, spin-polarised, light settings) to 1.8 min (4×4×4 k-mesh, spin-polarised) on 16 vCPUs, summing to 6.7 min.", "VASP, vdW-DF2 single point, 4 runs (28 atoms, 32 k-points, spin-polarised): from 3.5 min (light settings) to 6.0 min on 32 vCPUs (AMD EPYC), summing to 18 min.", "The learned potential PET-OMat, finite-difference Hessian to precondition DFT's relaxation, 2 runs: 8 s (14 atoms) and 13 s (28 atoms) on 4 vCPUs.", "VASP, vdW-DF2 relaxation (14 atoms, 4×4×4 k-mesh, spin-polarised, 3 steps): 4.2 min on 16 vCPUs (AMD EPYC).", "VASP, vdW-DF2 relaxation (28 atoms, 32 k-points, spin-polarised, 4 steps): 13 min on 32 vCPUs (AMD EPYC).", "VASP, vdW-DF2 single point with band energies (14 atoms, 4×4×4 k-mesh, bands at 42 k-points, spin-polarised): 5.8 min on 16 vCPUs (AMD EPYC).", "Together these used 21 vCPU-hours."]}}